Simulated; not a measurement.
{"formula": "Rb3ErBi2S6", "space_group": "C2/m", "property": "Bader charges", "method": {"name": "r²SCAN+rVV10, with Bader's analysis of the density", "program": "our DFT code", "known_error": "In our tests on ten compounds of lanthanides with 4f in the core, our DFT code's charge on the lanthanide was 0.03 to 0.08 e higher than VASP's, and no other element's differed by more."}, "notes": ["A Bader charge is not an oxidation state: in a salt it's usually smaller, and in an alloy it also counts how the atoms share the space.", "Our own script averages the atoms' charges, and gives any maximum of the density on a bond between two like atoms of a non-metal or metalloid to those atoms.", "The values leave out spin–orbit coupling.", "The remaining notes are on the crystal's structure and ground state.", "Er is calculated as trivalent, with its 4f electrons held in the core, so their moment and levels are left out. Its PAW file is pslibrary's, regenerated with an added f projector that was set by agreement with VASP.", "Without spin–orbit coupling, the gap in r²SCAN+rVV10 of a compound of Pb, Bi or Po can be far wider than the real one, as it is in PbTe and Bi₂Te₃.", "With spin–orbit coupling a gap in r²SCAN+rVV10 is usually too narrow, so it needn't be nearer the real one than the gap without.", "The ground state's values with spin–orbit coupling are our DFT code's without it, plus the changes that VASP finds in r²SCAN, since our DFT code can't add it with our PAW files that hold 4f electrons in the core."], "caution": "The crystal's structure or ground state is in some doubt; see the notes after the results.", "values": {"mean_charges_e": {"Rb": 0.8, "Er": 1.98, "Bi": 1.39, "S": -1.19}, "mean_basin_volumes_Å3": {"Rb": 27.3, "Er": 15.2, "Bi": 22.2, "S": 31.8}}, "structure": {"cell": {"a": 7.101, "b": 12.296, "c": 7.968, "beta": 107.28}, "sites": [["Rb", "2a", 0, 0, 0], ["Rb", "4g", 0, 0.3298, 0], ["Er", "2d", 0, 0.5, 0.5], ["Bi", "4h", 0, 0.1663, 0.5], ["S", "4i", 0.2438, 0, 0.6994], ["S", "8j", 0.2274, 0.3386, 0.698]], "relaxed_in": "r²SCAN+rVV10", "starting_structure": "a calculated one from the Alexandria database"}, "ground_state": {"method": "r²SCAN+rVV10", "program": "our DFT code", "energy_above_hull_meV_per_atom": 0, "magnetic_order_without_4f_moments": "none"}, "notes_on_the_results": {"notes": ["The remaining notes are on the crystal's structure and ground state.", "The ground state's band edges weren't searched for again with spin–orbit coupling, so its gap with that may be too wide."]}, "run_times": {"this_property": ["Our DFT code, r²SCAN+rVV10 single point with Bader charges (12 atoms, 108 k-points): 43 s on 16 vCPUs (Intel Xeon)."]}}